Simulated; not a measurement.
{"formula": "BaSrCuTe3", "space_group": "Cmcm", "property": "optical response and colour of a metal", "method": {"name": "r²SCAN+rVV10", "program": "dft", "known_error": "In our tests on 21 metals, its reflectance near 633 nm missed the measured one by 4 percentage points in the median, but by 19 to 28 in copper, TiN and AuAl₂, and in an earlier test by 38 in VN."}, "notes": ["The spectrum is that of independent particles, without local fields or spin–orbit coupling. The free electrons' damping isn't calculated, but taken as 0.1 eV. The transitions between bands are smeared by 0.1 eV, and their lifetimes, which would smooth peaks and dips, are left out.", "A reflectance is a flat surface's at normal incidence, and the colour is that of its mirror reflection in daylight. They and ε are means over polarisations. The film is free-standing and has that mean ε, and the sunlight is AM1.5G. The sphere is far smaller than the wavelength, and a value for a range is a mean over photon energy.", "The lowest plasmon is taken as the first energy at which ε₁ rises through zero with an ε₂ under 2, or under 5 if that zero is sharp. The strongest peak of energy loss can lie far higher. Over 8 eV ε₁ often grazes zero, so the plasmon can be many eV wide, and another zero could have counted. Its energy hasn't been tested against measurement."], "values": {"unscreened_plasma_energy_of_free_electrons_eV": 1.71, "least_unscreened_plasma_energy_over_polarisations_eV": 0.91, "polarisation_of_plasmon_and_onset": "along a", "lowest_plasmon_eV": 12.43, "interband_onset_eV": null, "reflectance_percent": {"450 nm": 23, "550 nm": 17, "633 nm": 12, "650 nm": 11}, "permittivity_at_633_nm": {"ε1": 4.1, "ε2": 0.61}, "interband_ε2": {"0.5 eV": 18, "0.75 eV": 16, "1 eV": 9.6, "1.25 eV": 2.6, "1.5 eV": 1.3, "2 eV": 0.51, "3 eV": 1.6, "5 eV": 7.3}, "colour_CIELAB": {"L*": 48, "a*": -4, "b*": -12, "C*": 13}, "sunlight_absorbed_by_an_opaque_piece_percent": 73, "daylight_through_a_10_nm_film_percent": 88, "width_of_hyperbolic_range_eV": 0.0, "absorption_of_a_small_sphere_in_water_um2_per_um3": {"400 to 700 nm": 2.4, "700 to 1350 nm": 14}, "mean_interband_ε2_from_800_to_2500_nm": 9.4}, "structure": {"cell": {"a": 4.571, "b": 13.893, "c": 12.552}, "sites": [["Ba", "4c", 0, 0.2556, 0.25], ["Sr", "4a", 0, 0, 0], ["Cu", "4c", 0, 0.5443, 0.25], ["Te", "4c", 0, 0.95, 0.25], ["Te", "8f", 0, 0.3457, 0.5765]], "relaxed_in": "r²SCAN+rVV10", "starting_structure": "a calculated one from the Alexandria database"}, "ground_state": {"method": "r²SCAN+rVV10", "program": "dft", "energy_above_hull_meV_per_atom": 97, "magnetic_order": "none"}, "notes_on_the_results": {"notes": ["The free electrons' plasma energy is 1.71 eV (2.4 along a, 1.4 along b and 0.9 along c). The plasmon is given for light polarised along a, where the crystal conducts best. That polarisation's ε₁ first rises through zero at 1.26 eV, but with an ε₂ of 2.6 that is too damped to count as a plasmon. With such a loss a zero counts only if its width is under a fifth of its energy, and this one's width is 0.47 eV. The lowest zero that is sharp, or has little loss, is the plasmon at 12.43 eV. By axis, the lowest plasmons are: none under 8 eV (a zero at 1.26 eV is too damped) along a, 1.43 eV (a zero at 0.32 eV is too damped) along b and 1.35 eV (a zero at 0.10 eV is too damped) along c.", "Up to 8 eV, the mean ε₂ of the transitions between bands has a local peak of 9.4 at 3.6 eV. For light polarised along a, the ε₂ of the transitions between bands is already over 1 at 0.3 eV, the lowest energy that is looked at, so no onset is given. But it falls under 1 higher up. Counting only energies below 5 eV, it stays there longest from 1.84 eV, and that stretch ends at 2.53 eV. A clear window, in which it stays under 1 just above the plasmon, is looked for only where the plasmon lies under 5 eV.", "At 633 nm, depending on the polarisation, it reflects 12% along a, 8% along b and 15% along c, a contrast of 7 points.", "Between 0.5 and 5 eV, a small sphere of it in water absorbs with its most prominent peak at 1.31 eV, where its cross-section for each volume is 33 μm² per μm³ and ε is −3.1 + 2.0i for the polarisation that absorbs most. By 5 eV that cross-section has risen further, to 41. The sphere's plasmon needs ε₁ near −3.5 and a small ε₂.", "From 0.3 eV, the lowest energy that is looked at, to 0.92 eV, ε₁ is negative for one polarisation and positive for another, and that is the widest of several such stretches. But to count as hyperbolic it has to be larger in size than ε₂ in both, and no such range is 0.05 eV wide. Within that stretch it comes nearest at 0.30 eV, where ε is −45 + 34i along a, −0.92 + 27i along b and 21 + 28i along c."]}, "run_times": {"this_property": ["r²SCAN+rVV10 single point with independent-particle optics (12 atoms, 180 k-points, 90-point k-mesh for the optics, 214 bands, k·p interpolation between the k-points): 37 s on 16 vCPUs (AMD EPYC)."]}}